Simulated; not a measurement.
{"formula": "InGaAs2", "space_group": "P-4m2", "property": "Seebeck coefficient against doping and temperature", "of": {"carriers": "holes"}, "method": {"name": "Boltzmann equation at a constant relaxation time, on r²SCAN's bands with spin–orbit coupling and without rVV10", "program": "The DFT code and BoltzTraP2 26.3.1", "known_error": "In our tests on 18 doped crystals with gaps under 1 eV in r²SCAN, it missed 76 measured coefficients by 24 μV/K in the median, and nine in ten by under 100."}, "notes": ["BoltzTraP2 interpolated the bands from 187 k-points that symmetry leaves distinct, and misses further points near the edges by about 1 meV.", "The undoped values hang on the gap, and the coefficient above all on the assumption that electrons and holes have the same relaxation time. At 300 K they hold only for a perfect crystal, since a real one's defects can outnumber so few carriers.", "Each mass is that of one parabolic band with as many holes and the same conductivity or Seebeck coefficient. Those are of the holes alone, and count the undoped crystal's own among them.", "The values without an axis are for grains of all orientations side by side.", "While one sign of carrier conducts, the coefficient depends on how the relaxation time changes with energy, and not on its length. The second set of values has scattering in proportion to the density of states, which in doped crystals missed measurements by more, nearly always falling short, and sometimes had the wrong sign.", "Doping only moves the Fermi level in the static crystal's bands, which is crude at 10²¹ per cm³. Phonon drag and polarons are left out, and whether the crystal can be so doped or so heated isn't calculated."], "caution": "Some of these results are doubtful; see the notes after them.", "structure": {"cell": {"a": 4.136, "c": 5.898}, "sites": [["In", "1a", 0, 0, 0], ["Ga", "1c", 0.5, 0.5, 0.5], ["As", "2g", 0, 0.5, 0.2702]], "relaxed_in": "r²SCAN+rVV10", "starting_structure": "a calculated one from the Materials Project"}, "values": {"net_doping_per_cm3": [1e+18, 1e+19, 1e+20, 1e+21], "seebeck_coefficient_microvolt_per_K": {"300 K": [379, 222, 101, 38], "600 K": [215, 342, 181, 74], "900 K": [-84, 315, 241, 106]}, "seebeck_coefficient_with_scattering_by_density_of_states_microvolt_per_K": {"300 K": [209, 69, 49, 16], "600 K": [-298, 25, 86, 32], "900 K": [-157, -234, 55, 47]}, "seebeck_coefficient_by_axis_microvolt_per_K": {"a": {"300 K": [368, 215, 101, 38], "600 K": [210, 338, 179, 73], "900 K": [-86, 310, 238, 105]}, "c": {"300 K": [417, 240, 103, 40], "600 K": [227, 354, 187, 77], "900 K": [-78, 328, 249, 108]}}, "conductivity_over_relaxation_time_1e18_per_ohm_m_s": {"300 K": [0.077, 0.66, 5.7, 50], "600 K": [0.096, 0.59, 5.5, 49], "900 K": [0.51, 0.65, 5.3, 48]}, "conductivity_over_relaxation_time_by_axis_1e18_per_ohm_m_s": {"a": {"300 K": [0.088, 0.73, 6.1, 50], "600 K": [0.1, 0.64, 5.8, 50], "900 K": [0.54, 0.68, 5.6, 49]}, "c": {"300 K": [0.055, 0.53, 5.0, 48], "600 K": [0.08, 0.51, 4.9, 48], "900 K": [0.43, 0.57, 4.9, 47]}}, "undoped_seebeck_coefficient_microvolt_per_K": {"300 K": -389, "600 K": -198, "900 K": -135}, "undoped_seebeck_coefficient_with_scattering_by_density_of_states_microvolt_per_K": {"300 K": -450, "600 K": -206, "900 K": -133}, "undoped_seebeck_coefficient_by_axis_microvolt_per_K": {"a": {"300 K": -384, "600 K": -198, "900 K": -136}, "c": {"300 K": -404, "600 K": -199, "900 K": -134}}, "undoped_conductivity_over_relaxation_time_1e18_per_ohm_m_s": {"300 K": 0.0035, "600 K": 0.15, "900 K": 0.62}, "undoped_conductivity_over_relaxation_time_by_axis_1e18_per_ohm_m_s": {"a": {"300 K": 0.0038, "600 K": 0.16, "900 K": 0.67}, "c": {"300 K": 0.0028, "600 K": 0.12, "900 K": 0.53}}, "undoped_carriers_of_each_sign_per_cm3": {"300 K": 3900000000000000.0, "600 K": 2.2e+17, "900 K": 1.2e+18}, "fermi_level_below_the_valence_band_top_eV": {"300 K": [-0.03, 0.04, 0.14, 0.41], "600 K": [-0.15, -0.03, 0.11, 0.4], "900 K": [-0.26, -0.13, 0.07, 0.38]}, "conductivity_mass_in_electron_masses": {"300 K": [0.37, 0.43, 0.49, 0.57], "600 K": [0.47, 0.48, 0.51, 0.57], "900 K": [0.51, 0.51, 0.53, 0.58]}, "seebeck_mass_in_electron_masses": {"300 K": [0.41, 0.54, 0.79, 1.3], "600 K": [0.72, 0.74, 0.88, 1.3], "900 K": [0.9, 0.91, 0.99, 1.3]}, "highest_power_factor_over_relaxation_time_1e10_W_per_m_K2_s": {"300 K": 7.3, "600 K": 27, "900 K": 54}, "doping_at_that_power_factor_per_cm3": {"300 K": 9e+20, "600 K": 1e+21, "900 K": 1e+21}, "seebeck_coefficient_at_that_power_factor_microvolt_per_K": {"300 K": 41, "600 K": 74, "900 K": 106}, "with_a_coefficient_of_at_least_100_microvolt_per_K": {"highest_power_factor_over_relaxation_time_1e10_W_per_m_K2_s": {"300 K": 5.9, "600 K": 25}, "doping_at_that_power_factor_per_cm3": {"300 K": 1e+20, "600 K": 5e+20}, "seebeck_coefficient_at_that_power_factor_microvolt_per_K": {"300 K": 101, "600 K": 101}}, "gap_of_these_bands_eV": 0.27}, "ground_state": {"method": "r²SCAN+rVV10", "program": "dft", "energy_above_hull_meV_per_atom": 23, "magnetic_order": "none"}, "notes_on_the_results": {"notes": ["The undoped crystal's own electrons and holes change the coefficient by 10 μV/K or more up to 10¹⁸ per cm³ at 600 K and up to 10¹⁹ at 900 K, and the second set's often at heavier doping and lower temperature too. Those values, of which some even have their sign reversed, hang on the gap, and on giving electrons and holes the same relaxation time. r²SCAN usually makes a gap too narrow. HSE06 gives these bands a gap of 0.59 eV.", "The bands have a gap of 0.27 eV, against a gap of 0.37 eV without spin–orbit coupling.", "Within 0.3 eV of their top, the valence bands have maxima at Γ (one valley) and at Γ (one valley, 0.09 eV lower).", "The highest power factor is sought among the dopings of 10¹⁷ to 10²¹ per cm³ that give the coefficient the carriers' own sign, and leave the Fermi level within 0.5 eV of the gap. At 600 and 900 K it is still rising at one of those limits. At 300 and 600 K its coefficient is under 100 μV/K in size, so the carriers' own conduction of heat would leave a poor thermoelectric.", "The remaining notes are on the crystal's structure and ground state.", "Another structure of this formula, one from Alexandria in space group I-42d, lies 15 meV per atom below the crystal.", "In r²SCAN+rVV10, a gap as narrow as this crystal's is often half the real one, or less."]}, "run_times": {"this_property": ["r²SCAN single point, 2 runs (4 atoms): 5 s (96 k-points) and 10 s (392 k-points) on 4 vCPUs (AMD EPYC).", "r²SCAN single point with band energies, 3 runs (4 atoms, 216 k-points): from 6 s (bands at 3 k-points) to 14 s (bands at 138 k-points) on 4 vCPUs (AMD EPYC), summing to 27 s.", "r²SCAN+SOC single point with band energies, 2 runs (4 atoms, 245 k-points): 17 s (bands at 26 k-points) and 21 s (bands at 50 k-points) on 4 vCPUs (AMD EPYC).", "r²SCAN+SOC single point with band energies, 2 runs (4 atoms, 245 k-points): 9 s (bands at 70 k-points) and 9 s (bands at 69 k-points) on 16 vCPUs (AMD EPYC).", "BoltzTraP2, band interpolation and Boltzmann transport (4 atoms, 10 bands, 187 irreducible k-points): 15 s on 4 vCPUs (Intel Xeon).", "BoltzTraP2, band interpolation and search for valleys (4 atoms, 10 bands, 187 irreducible k-points): 14 s on 4 vCPUs (Intel Xeon).", "Together these used 12 vCPU-minutes."]}}